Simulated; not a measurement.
{"formula": "Hf3RhPd2Al3", "space_group": "P-62m", "property": "optical response and colour of a metal", "method": {"name": "r²SCAN", "program": "dft", "known_error": "In our tests on 21 metals, its reflectance near 633 nm missed the measured one by 4 percentage points in the median, but by 19 to 28 in copper, TiN and AuAl₂, and in an earlier test by 38 in VN."}, "notes": ["The spectrum is that of independent particles, without local fields or spin–orbit coupling. The free electrons' damping isn't calculated, but taken as 0.1 eV. The transitions between bands are smeared by 0.1 eV, and their lifetimes, which would smooth peaks and dips, are left out.", "A reflectance is a flat surface's at normal incidence, and the colour is that of its mirror reflection in daylight. They and ε are means over polarisations. The film is free-standing and has that mean ε, and the sunlight is AM1.5G. The sphere is far smaller than the wavelength, and a value for a range is a mean over photon energy. The dip is the lowest clear local minimum from 390 to 750 nm, and its place is only rough.", "The lowest plasmon is taken as the first energy at which ε₁ rises through zero with an ε₂ under 2, or under 5 if that zero is sharp. The strongest peak of energy loss can lie far higher. Over 8 eV ε₁ often grazes zero, so the plasmon can be many eV wide, and another zero could have counted. Its energy hasn't been tested against measurement."], "structure": {"cell": {"a": 6.56, "c": 4.153}, "sites": [["Hf", "3f", 0.4142, 0, 0], ["Rh", "1a", 0, 0, 0], ["Pd", "2d", "1/3", "2/3", 0.5], ["Al", "3g", 0.7583, 0, 0.5]], "relaxed_in": "r²SCAN", "starting_structure": "a calculated one from the Alexandria database"}, "values": {"unscreened_plasma_energy_of_free_electrons_eV": 3.26, "least_unscreened_plasma_energy_over_polarisations_eV": 2.43, "polarisation_of_plasmon_and_onset": "along c", "lowest_plasmon_eV": 15.14, "interband_onset_eV": null, "reflectance_percent": {"450 nm": 42, "550 nm": 50, "633 nm": 53, "650 nm": 54}, "permittivity_at_633_nm": {"ε1": -1.1, "ε2": 17}, "dip_in_reflectance": {"wavelength_nm": 470, "reflectance_percent": 41}, "interband_ε2": {"0.5 eV": 56, "0.75 eV": 51, "1 eV": 43, "1.25 eV": 27, "1.5 eV": 22, "2 eV": 17, "3 eV": 13, "5 eV": 8.2}, "plasmonic_quality_−ε1/ε2_at_633_nm": 0.07, "colour_CIELAB": {"L*": 76, "a*": 0, "b*": 8, "C*": 8}, "sunlight_absorbed_by_an_opaque_piece_percent": 44, "daylight_through_a_10_nm_film_percent": 29, "width_of_hyperbolic_range_eV": 0.0, "absorption_of_a_small_sphere_in_water_um2_per_um3": {"400 to 700 nm": 17, "700 to 1350 nm": 6.0}, "mean_interband_ε2_from_800_to_2500_nm": 39}, "ground_state": {"method": "r²SCAN", "program": "dft", "energy_above_hull_meV_per_atom": 21, "magnetic_order": "none"}, "notes_on_the_results": {"notes": ["The free electrons' plasma energy is 3.26 eV (2.4 across c and 4.5 along c). The plasmon is given for light polarised along c, where the crystal conducts best. That polarisation's ε₁ first rises through zero at 2.10 eV, but with an ε₂ of 11 that is too damped to count as a plasmon. The lowest zero that is sharp, or has little loss, is the plasmon at 15.14 eV.", "For light polarised along c, the ε₂ of the transitions between bands is already over 1 at 0.3 eV, the lowest energy that is looked at, so no onset is given. A clear window, in which it stays under 1 just above the plasmon, is looked for only where the plasmon lies under 5 eV.", "At 633 nm, depending on the polarisation, it reflects 54% across c and 50% along c, a contrast of 4 points.", "The absorption of a small sphere of it in water has no strong, clear peak between 0.5 and 5 eV, but rises to 54 μm² per μm³ by 5 eV. The sphere's plasmon needs ε₁ near −3.5 and a small ε₂.", "From 3.40 eV to 4.11 eV, ε₁ is negative for one polarisation and positive for another, and that is the widest of several such stretches. But to count as hyperbolic it has to be larger in size than ε₂ in both, and no such range is 0.05 eV wide. Within that stretch it comes nearest at 3.81 eV, where ε is −3.1 + 10i across c and 4.1 + 13i along c."]}, "run_times": {"this_property": ["r²SCAN single point with independent-particle optics (9 atoms, 539 k-points, 149 bands, k·p interpolation between the k-points): 2.2 min on 4 vCPUs (Intel Xeon)."]}}